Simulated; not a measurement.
{"formula": "KBaAsO4", "space_group": "Pnma", "property": "phonon spectrum", "method": {"name": "harmonic phonons by finite displacements in r²SCAN", "program": "Our DFT code for the forces and phonopy 4.13 for the interpolation, with our own scripts for the force constants and sums", "known_error": "In our tests of r²SCAN, 11 of 136 crystals with a measured structure had an imaginary mode, and in 7 crystals whose lowest mode was at 20i to 73i cm⁻¹, VASP's lay within 9 cm⁻¹ of it."}, "notes": ["The LO–TO splitting is from Born charges and ε∞ found by perturbation theory in our DFT code with r²SCAN.", "The optical frequencies at Γ are without the shift of the longitudinal modes.", "The zone's boundary is listed only where a wave doubles the cell.", "A negative frequency is an imaginary one.", "Wavevectors q are in the reciprocal axes of the conventional cell.", "The remaining notes are on the crystal's structure and ground state.", "The gap in r²SCAN is typically 20 to 30% too narrow, by our tests."], "caution": "Some of these results are doubtful; see the notes after them.", "structure": {"cell": {"a": 7.787, "b": 5.875, "c": 10.334}, "sites": [["K", "4c", 0.1635, 0.25, 0.0796], ["Ba", "4c", 0.4947, 0.25, 0.8021], ["As", "4c", 0.229, 0.25, 0.4184], ["O", "4c", 0.0116, 0.25, 0.4224], ["O", "4c", 0.3087, 0.25, 0.5716], ["O", "8d", 0.2022, 0.5131, 0.8413]], "relaxed_in": "r²SCAN", "starting_structure": "a calculated one from the Materials Project"}, "values": {"has_imaginary_modes": null, "highest_frequency_cm-1": 873, "optical_frequencies_at_gamma_cm-1": [-9, 52, 53, 55, 65, 73, 73, 80, 80, 82, 88, 91, 98, 102, 104, 105, 107, 109, 110, 115, 116, 118, 118, 124, 125, 128, 129, 130, 134, 141, 142, 143, 146, 151, 152, 152, 153, 154, 158, 159, 160, 164, 168, 168, 170, 302, 306, 314, 318, 321, 325, 331, 338, 374, 374, 375, 384, 385, 390, 390, 393, 405, 408, 412, 435, 782, 787, 793, 801, 804, 806, 807, 807, 807, 812, 813, 815, 823, 826, 840, 858], "highest_longitudinal_frequency_at_gamma_cm-1": 871, "frequencies_at_zone_boundary_cm-1": {"q = (0, 0, 1/2)": [8, 8, 39, 39, 54, 54, 70, 70, 80, 80, 81, 81, 87, 87, 91, 91, 97, 97, 98, 98, 107, 107, 115, 115, 120, 120, 124, 124, 129, 129, 136, 136, 138, 138, 146, 146, 148, 148, 156, 156, 158, 158, 161, 161, 166, 166, 195, 195, 304, 304, 318, 318, 321, 321, 335, 335, 375, 375, 386, 386, 391, 391, 392, 392, 407, 407, 431, 431, 786, 786, 805, 805, 806, 806, 807, 807, 811, 811, 815, 815, 832, 832, 862, 862], "q = (1/2, 0, 0)": [22, 22, 52, 52, 55, 55, 68, 68, 74, 74, 85, 85, 88, 88, 94, 94, 97, 97, 98, 98, 106, 106, 124, 124, 124, 124, 130, 130, 130, 130, 137, 137, 138, 138, 142, 142, 144, 144, 147, 147, 151, 151, 164, 164, 169, 169, 186, 186, 309, 309, 316, 316, 317, 317, 340, 340, 379, 379, 379, 379, 383, 383, 389, 389, 419, 419, 434, 434, 784, 784, 805, 805, 806, 806, 806, 806, 811, 811, 824, 824, 834, 834, 848, 848], "q = (0, 1/2, 1/2)": [39, 39, 53, 53, 60, 60, 78, 78, 84, 84, 88, 88, 90, 90, 94, 94, 97, 97, 108, 108, 110, 110, 115, 115, 122, 122, 125, 125, 131, 131, 139, 139, 144, 144, 146, 146, 151, 151, 154, 154, 162, 162, 166, 166, 175, 175, 176, 176, 309, 309, 309, 309, 330, 330, 333, 333, 369, 369, 388, 388, 404, 404, 404, 404, 406, 406, 410, 410, 785, 785, 789, 789, 806, 806, 811, 811, 819, 819, 820, 820, 824, 824, 871, 871], "q = (1/2, 0, 1/2)": [43, 43, 50, 50, 56, 56, 64, 64, 64, 64, 91, 91, 92, 92, 97, 97, 104, 104, 105, 105, 105, 105, 123, 123, 125, 125, 126, 126, 127, 127, 134, 134, 136, 136, 140, 140, 141, 141, 146, 146, 163, 163, 163, 163, 168, 168, 178, 178, 310, 310, 314, 314, 321, 321, 338, 338, 379, 379, 380, 380, 384, 384, 389, 389, 420, 420, 430, 430, 788, 788, 801, 801, 806, 806, 806, 806, 813, 813, 823, 823, 836, 836, 846, 846], "q = (0, 1/2, 0)": [45, 45, 52, 52, 76, 76, 76, 76, 82, 82, 85, 85, 91, 91, 91, 91, 100, 100, 110, 110, 113, 113, 114, 114, 120, 120, 120, 120, 130, 130, 137, 137, 145, 145, 147, 147, 149, 149, 159, 159, 165, 165, 165, 165, 172, 172, 174, 174, 307, 307, 312, 312, 325, 325, 338, 338, 371, 371, 387, 387, 401, 401, 405, 405, 407, 407, 409, 409, 788, 788, 788, 788, 804, 804, 812, 812, 819, 819, 820, 820, 824, 824, 871, 871], "q = (1/2, 1/2, 1/2)": [57, 57, 57, 57, 73, 73, 73, 73, 88, 88, 88, 88, 93, 93, 93, 93, 106, 106, 106, 106, 119, 119, 119, 119, 123, 123, 123, 123, 130, 130, 130, 130, 142, 142, 142, 142, 154, 154, 154, 154, 163, 163, 163, 163, 171, 171, 171, 171, 317, 317, 317, 317, 329, 329, 329, 329, 378, 378, 378, 378, 390, 390, 390, 390, 417, 417, 417, 417, 787, 787, 787, 787, 810, 810, 810, 810, 819, 819, 819, 819, 847, 847, 847, 847], "q = (1/2, 1/2, 0)": [59, 59, 59, 59, 75, 75, 75, 75, 89, 89, 89, 89, 96, 96, 96, 96, 109, 109, 109, 109, 113, 113, 113, 113, 120, 120, 120, 120, 131, 131, 131, 131, 141, 141, 141, 141, 156, 156, 156, 156, 160, 160, 160, 160, 172, 172, 172, 172, 317, 317, 317, 317, 328, 328, 328, 328, 378, 378, 378, 378, 391, 391, 391, 391, 417, 417, 417, 417, 788, 788, 788, 788, 810, 810, 810, 810, 819, 819, 819, 819, 846, 846, 846, 846]}, "dispersion_cm-1": {"(ζ, 0, 0)": {"ζ = 0": [-9, 0, 0, 0, 52, 53, 55, 65, 73, 73, 80, 80, 82, 89, 91, 98, 103, 104, 105, 107, 109, 110, 115, 116, 118, 118, 124, 125, 128, 129, 130, 134, 141, 143, 147, 151, 152, 152, 153, 154, 158, 159, 160, 161, 166, 168, 170, 205, 302, 306, 314, 318, 321, 325, 331, 338, 374, 374, 375, 384, 389, 390, 393, 405, 407, 412, 435, 439, 782, 787, 793, 804, 806, 807, 807, 807, 812, 813, 815, 823, 826, 840, 846, 863], "ζ = 1/6*": [-11, 17, 19, 31, 51, 56, 58, 64, 74, 74, 78, 79, 84, 90, 91, 97, 100, 102, 104, 107, 108, 115, 118, 118, 120, 121, 125, 125, 127, 129, 131, 136, 139, 140, 143, 148, 149, 150, 151, 151, 158, 159, 161, 163, 168, 169, 171, 202, 303, 307, 314, 316, 323, 324, 327, 342, 374, 375, 376, 383, 385, 389, 392, 401, 409, 416, 434, 438, 782, 787, 795, 804, 806, 807, 807, 808, 811, 812, 819, 823, 825, 840, 845, 860], "ζ = 1/4*": [-9, 24, 28, 45, 49, 60, 60, 65, 73, 75, 75, 80, 85, 90, 90, 95, 100, 101, 103, 104, 107, 117, 120, 121, 123, 123, 124, 126, 128, 128, 131, 137, 138, 140, 141, 146, 147, 148, 148, 149, 158, 159, 160, 164, 168, 169, 174, 199, 304, 308, 314, 315, 322, 324, 327, 344, 375, 376, 377, 381, 382, 389, 392, 396, 412, 418, 434, 437, 782, 786, 797, 805, 806, 806, 807, 808, 811, 812, 823, 824, 825, 841, 843, 857], "ζ = 1/2": [22, 22, 52, 52, 55, 55, 68, 68, 74, 74, 85, 85, 88, 88, 94, 94, 97, 97, 98, 98, 106, 106, 124, 124, 124, 124, 130, 130, 130, 130, 137, 137, 138, 138, 142, 142, 144, 144, 147, 147, 151, 151, 164, 164, 169, 169, 186, 186, 309, 309, 316, 316, 317, 317, 340, 340, 379, 379, 379, 379, 383, 383, 389, 389, 419, 419, 434, 434, 784, 784, 805, 805, 806, 806, 806, 806, 811, 811, 824, 824, 834, 834, 848, 848]}, "(0, ζ, 0)": {"ζ = 0": [-9, 0, 0, 0, 52, 53, 55, 73, 73, 80, 80, 82, 82, 88, 91, 98, 102, 105, 106, 107, 109, 110, 115, 116, 118, 118, 124, 128, 129, 130, 134, 141, 141, 142, 143, 147, 151, 152, 153, 154, 158, 159, 160, 164, 168, 168, 170, 201, 302, 307, 314, 318, 321, 325, 331, 338, 374, 374, 384, 385, 389, 390, 393, 405, 408, 410, 412, 435, 782, 787, 793, 801, 806, 807, 807, 807, 813, 813, 815, 823, 826, 840, 858, 871], "ζ = 1/4*": [21, 34, 43, 50, 58, 66, 68, 75, 77, 77, 84, 85, 88, 92, 97, 99, 100, 102, 104, 106, 109, 111, 112, 117, 119, 122, 123, 125, 127, 135, 136, 139, 139, 144, 145, 149, 150, 151, 151, 157, 158, 158, 159, 167, 167, 170, 174, 191, 306, 309, 312, 318, 319, 324, 329, 342, 371, 373, 384, 387, 393, 397, 401, 404, 406, 408, 410, 426, 783, 787, 791, 798, 802, 807, 808, 812, 815, 815, 818, 823, 824, 832, 864, 872], "ζ = 1/2": [45, 45, 52, 52, 76, 76, 76, 76, 82, 82, 85, 85, 91, 91, 91, 91, 100, 100, 110, 110, 113, 113, 114, 114, 120, 120, 120, 120, 130, 130, 137, 137, 145, 145, 147, 147, 149, 149, 159, 159, 165, 165, 165, 165, 172, 172, 174, 174, 307, 307, 312, 312, 325, 325, 338, 338, 371, 371, 387, 387, 401, 401, 405, 405, 407, 407, 409, 409, 788, 788, 788, 788, 804, 804, 812, 812, 819, 819, 820, 820, 824, 824, 871, 871]}, "(0, 0, ζ)": {"ζ = 0": [-9, 0, 0, 0, 52, 53, 55, 65, 73, 76, 80, 80, 82, 88, 91, 98, 102, 104, 105, 109, 110, 111, 115, 116, 118, 118, 124, 125, 128, 130, 134, 137, 141, 142, 147, 151, 152, 152, 153, 154, 156, 158, 159, 164, 168, 168, 170, 208, 302, 306, 314, 318, 321, 325, 331, 338, 374, 375, 384, 385, 389, 390, 393, 397, 408, 412, 420, 435, 782, 793, 801, 804, 806, 807, 807, 807, 809, 813, 813, 817, 826, 840, 858, 863], "ζ = 1/4*": [-5, 8, 21, 36, 52, 54, 54, 72, 75, 79, 80, 80, 84, 89, 90, 97, 98, 98, 107, 107, 108, 109, 113, 114, 117, 121, 125, 126, 128, 128, 134, 137, 139, 140, 146, 149, 149, 150, 152, 155, 157, 159, 161, 161, 165, 169, 180, 205, 303, 306, 315, 319, 320, 324, 332, 337, 375, 375, 384, 386, 389, 390, 393, 395, 408, 408, 425, 434, 783, 791, 803, 804, 805, 807, 807, 807, 810, 812, 814, 817, 827, 837, 860, 863], "ζ = 1/2": [8, 8, 39, 39, 54, 54, 70, 70, 80, 80, 81, 81, 87, 87, 91, 91, 97, 97, 98, 98, 107, 107, 115, 115, 120, 120, 124, 124, 129, 129, 136, 136, 138, 138, 146, 146, 148, 148, 156, 156, 158, 158, 161, 161, 166, 166, 195, 195, 304, 304, 318, 318, 321, 321, 335, 335, 375, 375, 386, 386, 391, 391, 392, 392, 407, 407, 431, 431, 786, 786, 805, 805, 806, 806, 807, 807, 811, 811, 815, 815, 832, 832, 862, 862]}}, "density_of_states": {"bin_width_cm-1": 50, "percent_of_modes": [3, 18, 24, 12, 0, 0, 10, 9, 5, 0, 0, 0, 0, 0, 0, 4, 13, 2], "percent_imaginary": "<0.1"}, "mean_frequency_cm-1": null, "zero_point_energy_meV_per_atom": null, "vibrational_entropy_J_per_K_mol_atoms": null, "isochoric_heat_capacity_J_per_K_mol_atoms": null}, "ground_state": {"method": "r²SCAN", "program": "our DFT code", "energy_above_hull_meV_per_atom": 0, "magnetic_order": "none"}, "notes_on_the_results": {"notes": ["The force constants are from frozen waves at 8 distinct wavevectors, on a superlattice that is at least 11 Å across. One more wave was calculated, where the interpolation was imaginary.", "It isn't settled whether any mode is imaginary. The lowest calculated mode is 11i cm⁻¹ at q = (1/5, 0, 0). That mode's stiffness is within the calculation's noise of zero. It has 51% of its kinetic energy on O and 35% on Ba, and moves the atoms mostly along b. O moves furthest.", "The sums over the modes don't count as values, since they need every mode to be real, which is in doubt. With every imaginary mode taken as a real one of the same size, the sums over the zone give a mean frequency of 309 cm⁻¹, a zero-point energy of 57.4 meV per atom, and at 298 K an entropy of 27.6 and a heat capacity of 20.0 J/(K·mol of atoms). The lowest gap in the spectrum runs from 208 to 302 cm⁻¹.", "The dispersion's lines are in the reciprocal axes of the conventional cell, and run from Γ up to the wave that doubles the primitive cell. A point with * is interpolated, which is least sure for the lowest branches, and can make a real mode imaginary. At ζ = 0 the longitudinal modes have their shift for that direction. Here the interpolation may well make the lowest modes too soft."]}, "run_times": {"this_property": ["Our DFT code, r²SCAN single point, 2 runs (28 atoms): 26 s (32 k-points) and 35 s (40 k-points) on 4 vCPUs (AMD EPYC).", "Our DFT code, r²SCAN single point, 122 runs: from 10 s (28 atoms, 32 k-points) to 86 s (140 atoms, 8 k-points) on 16 vCPUs, summing to 51 min.", "Our DFT code, r²SCAN DFPT permittivity and Born charges with their ground state (28 atoms, 24 k-points, further k-points of its own for the field's response): 25 s on 16 vCPUs (AMD EPYC).", "phonopy, phonon spectrum and thermal properties from given force constants (28 atoms): 6 s on 4 vCPUs (AMD EPYC).", "phonopy, phonon density of states from given force constants (28 atoms): 3 s on 4 vCPUs (AMD EPYC).", "phonopy, phonon dispersion from given force constants (28 atoms): 2 s on 4 vCPUs (AMD EPYC).", "Together these used 14 vCPU-hours."]}}